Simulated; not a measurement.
{"formula": "Sr2NiTeO6", "space_group": "I4/m", "property": "effective masses", "method": {"name": "r²SCAN+U without spin–orbit coupling or phonons, as the bare bands' conductivity masses, averaged over each edge's carriers at 300 K", "program": "The DFT code and BoltzTraP2 26.3.1", "known_error": "We have no test on magnets, whose masses depend strongly on the functional and the U."}, "notes": ["A carrier's mass is the harmonic mean over directions.", "The distance to the next band is the least at one k-point, among the states within 0.1 eV of the edge.", "The moments are held in their order, which a real crystal may have lost at 300 K. Another order, even of nearly the same energy, can halve or double a heavy mass.", "These masses can depend strongly on the U, and with the same U two codes differed by a quarter in one of our tests. Real carriers in such a crystal may hop as small polarons, which are left out.", "The remaining notes are on the crystal's structure and ground state.", "In our tests on oxides of divalent Mn or Ni, the gap in r²SCAN with a U was mostly too narrow, by up to 1.8 eV.", "r²SCAN+U can choose the wrong magnetic order, or give one to a crystal that really has none."], "values": {"electron_mass_mₑ": 0.4, "electron_masses_by_direction_mₑ": {"in the ab plane": 0.44, "along c": 0.34}, "electron_density_of_states_mass_mₑ": 0.4, "effective_density_of_conduction_states_at_300_K_per_cm3": 6.2e+18, "distance_to_the_next_conduction_band_of_its_spin_eV": 0.65, "hole_mass_mₑ": 1.9, "hole_masses_by_direction_mₑ": {"in the ab plane": 1.5, "along c": 4.2}, "hole_density_of_states_mass_mₑ": 4.5, "effective_density_of_valence_states_at_300_K_per_cm3": 2.4e+20, "distance_to_the_next_valence_band_of_its_spin_eV": 0.0}, "structure": {"cell": {"a": 5.559, "c": 8.035}, "sites": [["Sr", "4d", 0, 0.5, 0.25], ["Ni", "2a", 0, 0, 0], ["Te", "2b", 0, 0, 0.5], ["O", "4e", 0, 0, 0.2603], ["O", "8h", 0.2179, 0.3005, 0]], "relaxed_in": "r²SCAN+U (U = 2.4 eV on Ni)", "starting_structure": "a calculated one from the Materials Project"}, "ground_state": {"method": "r²SCAN+U", "program": "dft", "energy_above_hull_meV_per_atom": 0, "magnetic_order": "antiferromagnetic"}, "notes_on_the_results": {"notes": ["The magnetic cell is twice as large as the crystal's primitive cell. That folds the bands, so the next band can be the same one, brought from another wavevector."]}, "run_times": {"this_property": ["r²SCAN+U single point with band energies, 7 runs (20 atoms, 150 k-points, spin-polarised): from 15 s (bands at 1 k-point) to 38 s (bands at 262 k-points) on 16 vCPUs (AMD EPYC), summing to 3.3 min.", "BoltzTraP2, band interpolation and Boltzmann transport (20 atoms, 16 bands, 611 irreducible k-points): 19 s on 4 vCPUs (AMD EPYC).", "Together these used 54 vCPU-minutes."]}}